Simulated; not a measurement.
{"formula": "LaErO3", "space_group": "Pnma", "property": "effective masses", "method": {"name": "r²SCAN without spin–orbit coupling or phonons, as the bare bands' conductivity masses, averaged over each edge's carriers at 300 K", "program": "Our DFT code and BoltzTraP2 26.3.1", "known_error": "We have no test with 4f electrons in the core, and in our tests against HSE06 with spin–orbit coupling, r²SCAN's mean masses were 8% off for the electrons of 12 semiconductors and 13% off for the holes of nine, which were mostly too light."}, "notes": ["A carrier's mass is the harmonic mean over directions.", "The distance to the next band is the least at one k-point, among the states within 0.1 eV of the edge.", "Real 4f levels, which are left out, can lie within the gap, and then take the place of a band edge.", "Coordinates of k are in the reciprocal axes of the conventional cell.", "The remaining notes are on the crystal's structure and ground state.", "Er is calculated as trivalent, with its 4f electrons held in the core, so their moment and levels are left out. Its PAW file is pslibrary's, regenerated with an added f projector that was set by agreement with VASP.", "The gap in r²SCAN is usually too narrow, but the 4f levels that are left out, above all Pr's and Tb's, can really lie inside a wide gap, and make the real one narrower still."], "caution": "Some of these results are doubtful; see the notes after them.", "values": {"electron_mass_mₑ": 3.0, "electron_masses_by_direction_mₑ": {"along a": 2.2, "along b": 2.3, "along c": 9.1}, "electron_density_of_states_mass_mₑ": 3.5, "effective_density_of_conduction_states_at_300_K_per_cm3": 1.6e+20, "conduction_bottom_at": "Γ", "distance_to_the_next_conduction_band_eV": 0.1, "hole_mass_mₑ": 2.8, "hole_masses_by_direction_mₑ": {"along c": 2.2, "along a": 3.0, "along b": 3.6}, "hole_density_of_states_mass_mₑ": 7.3, "effective_density_of_valence_states_at_300_K_per_cm3": 5e+20, "valence_top_at": "near k = (0.13, 0.04, 0.3)", "distance_to_the_next_valence_band_eV": 0.0}, "structure": {"cell": {"a": 6.045, "b": 8.436, "c": 5.848}, "sites": [["La", "4c", 0.0491, 0.25, 0.4851], ["Er", "4a", 0, 0, 0], ["O", "4c", 0.4458, 0.25, 0.6242], ["O", "8d", 0.195, 0.566, 0.6932]], "relaxed_in": "r²SCAN", "starting_structure": "a measured one from the Crystallography Open Database"}, "ground_state": {"method": "r²SCAN", "program": "our DFT code", "energy_above_hull_meV_per_atom": 4, "magnetic_order_without_4f_moments": "none"}, "notes_on_the_results": {"notes": ["HSE06 puts the conduction bottom near k = (0.13, 0.04, 0.3), so the electrons' masses may differ from these.", "The remaining notes are on the crystal's structure and ground state.", "Learned potentials relaxed some other structures of this formula and put them higher, and DFT didn't calculate them, so one may still be lower."]}, "run_times": {"this_property": ["Our DFT code, r²SCAN single point with band energies, 6 runs (20 atoms, 36 k-points): from 7 s (bands at 36 k-points) to 26 s (bands at 258 k-points) on 16 vCPUs (AMD EPYC), summing to 98 s.", "Our DFT code, r²SCAN single point with band energies (20 atoms, 36 k-points, bands at 1 k-point): 12 s on 4 vCPUs (AMD EPYC).", "BoltzTraP2, band interpolation and Boltzmann transport (20 atoms, 15 bands, 569 irreducible k-points): 29 s on 4 vCPUs (AMD EPYC).", "Together these used 29 vCPU-minutes."]}}